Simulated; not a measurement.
{"formula": "BaMn(CO3)2", "space_group": "R-3", "property": "altermagnetism and spin splitting", "method": {"name": "r²SCAN+U (U = 1.7 eV on Mn)", "program": "dft", "known_error": "Its classing of a given order agreed with a second analysis for all 137 antiferromagnets in our tests, so it is as sure as the calculated order and structure."}, "notes": ["These values belong to the calculated collinear order, which may well not be the real one, and another order would have others.", "The remaining notes are on the crystal's structure and ground state.", "In our tests on oxides of divalent Mn or Ni, the gap in r²SCAN with a U was mostly too narrow, by up to 1.8 eV.", "r²SCAN+U can choose the wrong magnetic order, or give one to a crystal that really has none."], "structure": {"cell": {"a": 5.103, "c": 17.265}, "sites": [["Ba", "3a", 0, 0, 0], ["Mn", "3b", 0, 0, 0.5], ["C", "6c", 0, 0, 0.2417], ["O", "18f", 0.0484, 0.4738, 0.9103]], "relaxed_in": "r²SCAN+U (U = 1.7 eV on Mn)", "starting_structure": "a calculated one from the Open Quantum Materials Database"}, "values": {"is_altermagnet": false, "largest_spin_moment_within_a_sphere_μB": 4.27}, "ground_state": {"method": "r²SCAN+U", "program": "dft", "energy_above_hull_meV_per_atom": 15, "magnetic_order": "antiferromagnetic"}, "notes_on_the_results": {"notes": ["In the calculated order, spins are opposed in 2/3 of the Mn–Mn pairs at 5.10 Å and in 1/3 at 6.47 Å. The real crystal's pattern can be another.", "It isn't an altermagnet, since a translation takes one spin's atoms to the other's, which makes the two spins' bands the same at every k-point. None of the orders that were searched is one."]}}